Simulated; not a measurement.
{"formula": "LaAgSb2", "space_group": "P4/nmm", "property": "relaxed structure and ground state", "method": {"name": "r²SCAN", "program": "VASP 6.6.1", "in_general": "The crystal is relaxed with density functional theory in VASP, a plane-wave PAW code, using r²SCAN, a meta-GGA functional, with spin. DFT starts from a learned potential's guess (PET-MAD or PET-OMat) where that lies near the starting structure, and from the starting structure too where the guess goes far. A few collinear magnetic orders are tried wherever a moment survives, and the relaxation keeps the starting symmetry unless such an order lowers it. All this is at 0 K, for perfectly ordered crystals, without zero-point energy, spin–orbit coupling, a Hubbard U or long-range dispersion forces. VASP gives the energies, forces and stresses, and our own optimiser moves the atoms and the cell, with the stress corrected for the finite cutoff."}, "values": {"volume_Å3_per_atom": 26.91, "density_g_per_cm3": 7.56, "formation_energy_eV_per_atom": -0.85, "cohesive_energy_eV_per_atom": 3.82, "band_gap_eV": 0.0, "magnetic_order": "none"}, "structure": {"origin_choice": 2, "cell": {"a": 4.404, "c": 11.1}, "sites": [["La", "2c", 0.25, 0.25, 0.2619], ["Ag", "2a", 0.75, 0.25, 0], ["Sb", "2b", 0.75, 0.25, 0.5], ["Sb", "2c", 0.25, 0.25, 0.8326]], "relaxed_in": "r²SCAN", "starting_structure": "a calculated one from the Materials Project", "before_relaxation": {"space_group": "P4/nmm", "origin_choice": 2, "cell": {"a": 4.403, "c": 11.067}, "sites": [["La", "2c", 0.25, 0.25, 0.263], ["Ag", "2a", 0.75, 0.25, 0], ["Sb", "2b", 0.75, 0.25, 0.5], ["Sb", "2c", 0.25, 0.25, 0.8333]]}}, "notes_on_the_results": {"notes": ["Relaxed LaAgSb₂: space group P4/nmm, 8 atoms in the primitive cell, 26.91 Å³ per atom, 7.56 g/cm³", "Neighbours: La has 8 Sb (4 at 3.29 and 4 at 3.44 Å) and 4 Ag at 3.65 Å [distorted cuboctahedron]. Ag has 4 Sb at 2.88 Å, 4 Ag at 3.11 Å and 4 La at 3.65 Å. Sb1 has 4 Sb at 3.11 Å and 4 La at 3.44 Å. Sb2 has 4 Ag at 2.88 Å and 4 La at 3.29 Å.", "Formation energy: −0.850 eV per atom, from double hcp La (space group P6_3/mmc), fcc Ag (space group Fm-3m) and rhombohedral Sb (space group R-3m).", "Magnetism: no moments. No lower state came from starting with parallel spins.", "Band gap (r²SCAN): none, so it is a metal. Its electrons could fill whole bands, but these overlap the next by at least 0.84 eV. The density of states at the Fermi level, averaged over about 0.1 eV, is 0.20 per eV per atom."]}, "run_times": {"this_calculation": ["VASP, r²SCAN single point, 4 runs (8 atoms): from 6.6 min (100 k-points, light settings) to 81 min (32 k-points, spin-polarised, light settings) on 4 vCPUs, summing to 2.2 h.", "The learned potential PET-OMat, finite-difference Hessian to precondition DFT's relaxation, 2 runs (8 atoms): 10 to 12 s each on 4 vCPUs (Intel Xeon).", "VASP, r²SCAN relaxation, 2 runs (8 atoms, 3 steps): 6.4 min (100 k-points) and 13 min (256 k-points) on 16 vCPUs (AMD EPYC).", "VASP, r²SCAN single point with band energies (8 atoms, 200 k-points, bands at 333 k-points): 25 min on 16 vCPUs (Intel Xeon).", "Together these used 21 vCPU-hours."]}}